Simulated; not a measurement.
{"film": "amorphous In–Zn oxide (In:Zn = 1:5)", "defect": "an oxygen vacancy", "method": "Plane-wave PAW DFT in VASP 6.6.1, with the potentials In_d, Ga_d_GW, Zn, O and H, at 450 eV, in a periodic amorphous cell of about 72 metal atoms, made self-consistent at the one k-point (¼, ¼, ¼). Each run begins with a rough one in PBEsol, which in a charged cell gives a BRMIX warning, as it starts from neutral atoms. Every run is a single point at a structure that r²SCAN relaxed in our DFT code, in a cell that a learned potential had quenched. A defect's structure is a minimum from a search about one site. It needn't be the lowest there, nor its charge the stable one. The cell has one defect for about 100 O, and a uniform background cancels any charge. Its O are matched to the perfect film's by the least movement, which also names any vacant site, and a distance from the defect is from the nearest of that site and its H. The O K edge is the absorption of X-rays by one O's 1s electron, in the dipole approximation, as the mean of three polarisations. The cell is made self-consistent, without spin, with a whole 1s electron or half of one taken from that O and from the cell, in the meta-GGA r²SCAN or LAK. With that density held, the empty levels are found at four special k-points. A line's energy is its level, plus the cost in total energy of the whole hole in the same functional, plus one constant for each method, which puts crystalline ZnO's highest peak at 537.6 eV, the median of seven published spectra, which span 1.1 eV. Lines are Gaussians, 1 eV wide at half height, and there are no vibrations or excitations of a second electron. Everything is for 528 to 548 eV. The edge is where the cross-section first reaches 0.25 Mb, the mean energy is weighted by it, and a peak is a maximum that stands out by 3% of the highest. An initial-state shift is the depth of r²SCAN's 1s level with no hole, less the mean in the perfect cell. For that, the levels of the half of the atoms that lie furthest from the defect are aligned with the perfect cell's. The O is the hydroxyl's, or at a vacancy the one within 4 Å whose level the vacancy changes most, up or down. It's compared with the O at the same site of the perfect film. A film's spectrum would be the mean over all its O. In, Ga and Zn count as bonded to O within 2.65, 2.35 and 2.5 Å, and to H within 2.45, 2.2 and 2.25, and H to O within 1.3.", "film's_making": "The film is modelled by 6 cubic, periodic and stoichiometric cells of 150 atoms, with no surface and no hydrogen of their own. A learned potential cooled each from a melt, at 30 K/ps from 1,900 to 700 K, at no pressure. Most compositions were cooled more slowly, but those like this one then tend to crystallise. 2 more of this film's cells were dropped for beginning to crystallise. r²SCAN relaxed the cells to zero pressure, though a cube keeps a shear stress of about 1 GPa, and aged them: it put a vacancy (neutral, and +2) or a proton at each O, or a hydride beside each metal atom, relaxed, undid that and relaxed again, and kept any form that was over 0.04 eV lower with no O–O or metal–metal bond. A wider search can still find lower ones. A sputtered or ALD film isn't made so, and its structure may differ.", "known_errors": "At three sites in r²SCAN with a whole hole, a 3×3×3 mesh in place of the four k-points changed the cross-section by 1% on average, and moved the edge and peaks by at most 0.1 eV, though a faint peak can come or go. No larger cell was tried, and no second code has repeated a spectrum.", "lab_check": "Six measured peaks of crystalline β-Ga₂O₃, In₂O₃ and Mg(OH)₂ were compared with our nearest ones. On the scale that we had fixed beforehand, from the highest peaks of ZnO and MgO, r²SCAN's with a whole hole were 1.0 eV off on average, or 30% of the peaks' spacing, which misses our bar of 15%. That matched different peaks of MgO, so after seeing the spectra we set the scale here on ZnO alone. On it the miss is 0.5 eV (15%) with a whole hole in either functional, which is no fresh test. Half a hole does as well on the oxides, but gives no separate first peak in the hydroxide. The heights weren't checked, and we found no measured spectrum of a film like these or of a defect.", "series": "O K edges: oxygen vacancies in amorphous In–Zn oxide (In:Zn = 1:5)", "cell": {"name": "cell 3, site 78", "atoms_with_no_defect": "In12 Zn60 O78", "side_Å": 12.24, "film's_density_g/cm³": 5.92}, "charge": "0", "metals_about_the_vacant_site_in_the_perfect_film": "InZn3", "atoms_within_4_Å_of_the_defect_or_described_below,_by_their_numbers_in_this_cell,_xyz_in_Å": "the vacant site: 0.00 0.00 0.00; Zn 62: 0.16 1.73 0.19; In 7: 1.72 -0.46 -0.25; Zn 27: -1.03 -0.42 -1.76; Zn 54: -0.57 -0.63 2.04; O 77: -0.14 -2.54 1.73; O 131: 1.77 -2.40 -0.92; O 128: -0.78 2.49 1.74; Zn 12: -3.17 -0.02 0.37; O 118: 0.23 2.88 -1.40; O 114: 2.04 2.50 0.62; O 137: -2.52 -0.50 2.11; O 91: -2.98 -0.16 -1.50; O 80: 2.91 -0.65 1.56; O 86: -0.50 -1.98 -2.70; O 111: -1.05 0.89 -3.21; O 88: 0.46 -0.06 3.51; Zn 29: 1.40 -3.26 0.77; O 82: 3.54 0.39 -0.90; Zn 65: 0.52 2.00 -3.09; Zn 35: -1.82 -3.22 1.09; O 141: -3.21 -2.37 0.09", "about_this_form": ["The film doesn't go back once this defect is undone, so its changes include a lasting rearrangement."], "O": "atom 137", "is": "the most changed O within 4 Å", "neighbours_(and_how_many_O_each_metal_has)": "Zn at 1.92 Å (4 O), Zn at 1.95 Å (3 O), Zn at 2.04 Å (4 O), Zn at 2.08 Å (4 O)", "from_the_defect_Å": 3.32, "in_the_perfect_film": "Zn at 1.99 Å (5 O), Zn at 2.00 Å (4 O), Zn at 2.01 Å (4 O), Zn at 2.03 Å (4 O)", "moved_from_there_Å": 0.08, "initial-state_shift_in_r²SCAN_eV": 0.63, "of_which_the_change_from_the_perfect_film_eV": 0.42, "absorption_in_the_perfect_film": {"cross-section_in_Mb_at_every_0.5_eV_from_528_eV": {"r²SCAN, whole hole": "0.00 0.00 0.00 0.00 0.00 0.01 0.03 0.10 0.22 0.40 0.61 0.81 0.92 0.99 1.03 1.04 1.06 1.07 1.05 0.91 0.73 0.59 0.48 0.44 0.43 0.38 0.34 0.32 0.35 0.40 0.40 0.38 0.38 0.41 0.42 0.39 0.32 0.31 0.32 0.32 0.30", "r²SCAN, half a hole": "0.00 0.00 0.00 0.00 0.01 0.04 0.09 0.17 0.27 0.39 0.55 0.72 0.84 0.92 0.98 1.08 1.19 1.36 1.36 1.19 1.00 0.79 0.68 0.62 0.55 0.49 0.44 0.43 0.48 0.49 0.47 0.46 0.49 0.51 0.48 0.40 0.36 0.38 0.37 0.34 0.32", "LAK, whole hole": "0.00 0.00 0.00 0.00 0.00 0.01 0.04 0.12 0.25 0.43 0.64 0.82 0.92 0.99 1.01 1.02 1.04 1.04 1.00 0.84 0.67 0.56 0.46 0.41 0.41 0.37 0.33 0.31 0.34 0.39 0.39 0.37 0.37 0.40 0.41 0.38 0.31 0.30 0.31 0.31 0.29"}, "peaks_in_eV_(and_Mb)": {"r²SCAN, whole hole": "536.7 (1.07), 542.7 (0.41), 544.9 (0.42)", "r²SCAN, half a hole": "536.7 (1.39), 544.5 (0.52)", "LAK, whole hole": "536.2 (1.04), 542.8 (0.40), 544.8 (0.41)"}, "edge_eV": {"r²SCAN, whole hole": 532.08, "r²SCAN, half a hole": 531.89, "LAK, whole hole": 532.01}, "mean_energy_eV": {"r²SCAN, whole hole": 538.38, "r²SCAN, half a hole": 538.59, "LAK, whole hole": 538.31}}, "absorption_with_the_defect": {"cross-section_in_Mb_at_every_0.5_eV_from_528_eV": {"r²SCAN, whole hole": "0.00 0.00 0.00 0.00 0.00 0.00 0.04 0.17 0.41 0.62 0.67 0.68 0.71 0.77 0.88 0.96 1.01 0.97 0.88 0.80 0.75 0.70 0.59 0.49 0.48 0.46 0.37 0.33 0.38 0.47 0.50 0.45 0.42 0.42 0.40 0.37 0.36 0.34 0.34 0.33 0.32", "r²SCAN, half a hole": "0.00 0.00 0.00 0.00 0.00 0.03 0.12 0.33 0.51 0.55 0.58 0.68 0.73 0.79 0.86 0.99 1.11 1.14 1.08 1.02 1.01 0.90 0.74 0.67 0.63 0.53 0.44 0.45 0.53 0.59 0.57 0.54 0.52 0.49 0.46 0.44 0.41 0.40 0.39 0.37 0.36", "LAK, whole hole": "0.00 0.00 0.00 0.00 0.00 0.01 0.06 0.21 0.47 0.65 0.65 0.64 0.67 0.76 0.87 0.93 0.98 0.93 0.85 0.77 0.71 0.66 0.55 0.47 0.46 0.44 0.36 0.32 0.37 0.46 0.48 0.44 0.41 0.40 0.38 0.36 0.34 0.33 0.33 0.32 0.31"}, "peaks_in_eV_(and_Mb)": {"r²SCAN, whole hole": "536.1 (1.01), 542.9 (0.50)", "r²SCAN, half a hole": "536.4 (1.14), 542.6 (0.59)", "LAK, whole hole": "532.7 (0.66), 536.0 (0.98), 542.9 (0.49)"}, "edge_eV": {"r²SCAN, whole hole": 531.69, "r²SCAN, half a hole": 531.34, "LAK, whole hole": 531.58}, "mean_energy_eV": {"r²SCAN, whole hole": 538.54, "r²SCAN, half a hole": 538.7, "LAK, whole hole": 538.47}}, "change_from_the_perfect_film_eV": {"edge": {"r²SCAN, whole hole": -0.39, "r²SCAN, half a hole": -0.55, "LAK, whole hole": -0.43}, "mean energy": {"r²SCAN, whole hole": 0.17, "r²SCAN, half a hole": 0.11, "LAK, whole hole": 0.16}}, "run_times": ["r²SCAN ground state, with core levels and field gradients, in VASP, 2 runs (149 to 150 atoms): 383 to 406 s each on 16 vCPUs (AMD EPYC).", "r²SCAN single point with a core hole, and its absorption at that density, in VASP, 2 runs (149 to 150 atoms): 866 to 1,192 s each on 16 vCPUs (AMD EPYC).", "r²SCAN single point with half a core hole, and its absorption at that density, in VASP, 2 runs (149 to 150 atoms): 978 to 1,536 s each on 16 vCPUs (AMD EPYC, Intel Xeon).", "LAK single point with a core hole, and its absorption at that density, in VASP, 2 runs (149 to 150 atoms): 1,344 to 1,743 s each on 16 vCPUs (AMD EPYC).", "LAK ground state, with core levels and field gradients, in VASP, 2 runs (149 to 150 atoms): 459 to 489 s each on 16 vCPUs (AMD EPYC)."]}